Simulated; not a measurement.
{"formula": "Ti3MnIr2", "space_group": "P4/mmm", "property": "magnetic ground state among collinear orders", "method": {"name": "r²SCAN", "program": "dft", "known_error": "On metals of V to Ni other than oxides and halides in our tests, it told rightly whether a magnet has a net moment or is an antiferromagnet in 82 of 96, made strong magnets' net moments 14% too large on average, and gave moments to 13 of 22 that have no magnetic order. Its competing phases and elements may have used any of our builds. Put on one zero, their energies agreed within 0.13 meV per atom in nine of ten, but about one magnetic run in fifty ended in another state."}, "notes": ["The values leave out spin–orbit coupling."], "values": {"magnetic_order": "none", "kind_of_order_is_decided_in_this_method": true, "net_moment_μB_per_formula_unit": 0.0}, "structure": {"cell": {"a": 3.049, "c": 9.163}, "sites": [["Ti", "1a", 0, 0, 0], ["Ti", "2g", 0, 0, 0.347], ["Mn", "1d", 0.5, 0.5, 0.5], ["Ir", "2h", 0.5, 0.5, 0.1695]], "relaxed_in": "r²SCAN", "starting_structure": "a calculated one from the Alexandria database"}, "ground_state": {"method": "r²SCAN", "program": "dft", "energy_above_hull_meV_per_atom": 48}, "notes_on_the_results": {"notes": ["No lower state came from starting with parallel or opposed spins. The first, coarse run had moments, which died in the relaxation."]}}